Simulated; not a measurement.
{"formula": "Ag3SiSe4", "space_group": "I-42m", "property": "electric field gradients and quadrupole couplings", "method": {"name": "r²SCAN+rVV10", "program": "dft", "known_error": "In our tests on 74 crystals, 83 quadrupole couplings of various elements lay typically 10% from the measured ones, and within 25% four times in five, though small ones can be far off."}, "notes": ["The gradients are for atoms at rest. Vzz is the tensor's principal value of largest size. A site's number counts its element's sites in the structure's order."], "caution": "Some of these results are doubtful; see the notes after them.", "structure": {"cell": {"a": 5.848, "c": 11.513}, "sites": [["Ag", "2a", 0, 0, 0], ["Ag", "4d", 0, 0.5, 0.25], ["Si", "2b", 0, 0, 0.5], ["Se", "8i", 0.2249, 0.2249, 0.3855]], "relaxed_in": "r²SCAN+rVV10", "starting_structure": "a calculated one from the Alexandria database"}, "values": {"sites": {"Ag1": {"Vzz_1e21_V_per_m2": 5.56, "asymmetry": 0.0, "Vzz_axis": "along c"}, "Ag2": {"Vzz_1e21_V_per_m2": -2.3, "asymmetry": 0.0, "Vzz_axis": "along c"}, "Si": {"Vzz_1e21_V_per_m2": 0.04}, "Se": {"Vzz_1e21_V_per_m2": 20.1, "asymmetry": 0.03}}}, "ground_state": {"method": "r²SCAN+rVV10", "program": "dft", "energy_above_hull_meV_per_atom": 54, "magnetic_order": "none"}, "notes_on_the_results": {"notes": ["By Löwdin's projections, Ag1's d orbitals hold 9.85 electrons, and dxy + dx²−y² − (dxz + dyz)/2 − dz² is −0.05, with z along the axis of Vzz; Ag2's d orbitals hold 9.84 electrons, and dxy + dx²−y² − (dxz + dyz)/2 − dz² is +0.01, with z along the axis of Vzz. These counts move charge from anions to cations, so they compare only between sites with like neighbours, and to about 0.03 electron. A positive imbalance makes Vzz more positive, but uneven p orbitals, which aren't counted, often outweigh it.", "At Si and Se, a coarser mesh of k-points may change the gradient by up to a quarter, or by 0.04 × 10²¹ V/m² where it is small.", "At Si the asymmetry comes out as 0.00. Only Vzz is given as a value, and it shows only that the gradient is near zero, since in a metal so small a one may be mostly the k-mesh's noise."]}, "run_times": {"this_property": ["r²SCAN+rVV10 single point with electric field gradients, 2 runs (8 atoms): 15 s (972 k-points) and 21 s (2,025 k-points) on 16 vCPUs (AMD EPYC).", "r²SCAN+rVV10 single point (8 atoms, 432 k-points): 44 s on 4 vCPUs (AMD EPYC).", "Together these used 13 vCPU-minutes."]}}